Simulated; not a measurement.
{"formula": "InP4N7", "space_group": "Pmn2_1", "property": "electric field gradients and quadrupole couplings", "method": {"name": "r²SCAN", "program": "dft", "known_error": "In our tests on 74 crystals, 83 quadrupole couplings of various elements lay typically 10% from the measured ones, and within 25% four times in five, though small ones can be far off."}, "notes": ["The gradients are for atoms at rest. Vzz is the tensor's principal value of largest size. A coupling is the size of eQVzz/h, for the isotope's tabulated quadrupole moment Q (Stone, IAEA, INDC(NDS)-0833, 2021). A site's number counts its element's sites in the structure's order.", "Spin–orbit coupling is left out, which can move the gradients at and beside In. In our tests it moved some heavy elements' by next to nothing, and Bi's in Bi₂Se₃ by over half.", "The remaining notes are on the crystal's structure and ground state.", "The gap in r²SCAN is typically 20 to 30% too narrow, by our tests."], "caution": "Some of these results are doubtful; see the notes after them.", "values": {"sites": {"In": {"Vzz_1e21_V_per_m2": -2.82, "asymmetry": 0.83, "Vzz_axis": "at 31° to its shortest bond (to N)", "isotope": "115In", "quadrupole_coupling_size_MHz": 52.6, "highest_NQR_line_MHz": 8.25}, "P1": {"Vzz_1e21_V_per_m2": 5.9, "asymmetry": 0.16}, "P2": {"Vzz_1e21_V_per_m2": -5.22, "asymmetry": 0.81}, "N1": {"Vzz_1e21_V_per_m2": 6.45, "asymmetry": 0.71, "isotope": "14N", "quadrupole_coupling_size_MHz": 3.19, "highest_NQR_line_MHz": 2.95}, "N2": {"Vzz_1e21_V_per_m2": 5.42, "asymmetry": 0.45, "isotope": "14N", "quadrupole_coupling_size_MHz": 2.68, "highest_NQR_line_MHz": 2.31}, "N3": {"Vzz_1e21_V_per_m2": 5.85, "asymmetry": 0.29, "isotope": "14N", "quadrupole_coupling_size_MHz": 2.89, "highest_NQR_line_MHz": 2.38}, "N4": {"Vzz_1e21_V_per_m2": -9.07, "asymmetry": 0.12, "isotope": "14N", "quadrupole_coupling_size_MHz": 4.48, "highest_NQR_line_MHz": 3.5}}}, "structure": {"cell": {"a": 12.233, "b": 4.982, "c": 4.672}, "sites": [["In", "2a", 0, 0.1729, 0], ["P", "4b", 0.119, 0.673, 0.4816], ["P", "4b", 0.2477, 0.8212, 0.9547], ["N", "2a", 0, 0.7485, 0.3692], ["N", "4b", 0.1345, 0.7532, 0.8101], ["N", "4b", 0.1511, 0.3699, 0.4084], ["N", "4b", 0.2133, 0.8794, 0.3066]], "relaxed_in": "r²SCAN", "starting_structure": "a calculated one from the Alexandria database"}, "ground_state": {"method": "r²SCAN", "program": "dft", "energy_above_hull_meV_per_atom": 61, "magnetic_order": "none"}, "notes_on_the_results": {"notes": ["By Löwdin's projections, In's p orbital along the axis of Vzz holds 0.27 electrons, and the two across it 0.23 each on average. These counts move charge from anions to cations, so they compare only between sites with like neighbours, and to about 0.03 electron. In our tests an imbalance of under 0.2 electron followed the gradient poorly.", "Where the asymmetry is near 1, Vzz's sign and axis say little."]}, "run_times": {"this_property": ["r²SCAN single point with electric field gradients (24 atoms, 128 k-points): 30 s on 4 vCPUs (AMD EPYC).", "r²SCAN single point (24 atoms, 128 k-points): 49 s on 4 vCPUs (AMD EPYC).", "Together these used 5.3 vCPU-minutes."]}}